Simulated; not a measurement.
{"fragment": "AlCl3", "formula": "AlCl3", "covered_by": "acac*, 4 in the cell, or 2.5 a nm²", "abbreviations": {"acac": "acetylacetonate, C5H7O2"}, "face": "RuAl(100)", "about": "Part of a network of reactions for the thermal atomic layer deposition of RuAl on itself. The slab was cut from the crystal at rev-vdW-DF2's lattice (a = 2.993 Å), and is 8.8 Å thick, with its lowest 57% of atoms held and Al outermost. In rev-vdW-DF2 it had the lowest surface energy of 8 endings of 5 low-index faces that aren't polar, each in its smallest cell, at chemical potentials midway between those of the film's equilibria with its two neighbouring solids. In rev-vdW-DF2's tests of this slab with Cl, CO and an adatom, a finer k-mesh than the energies' moved an energy of adsorption by up to 0.02 eV (0.9%), a wider cell (where the site was the same) by 0.02 eV (0.9%), and more held layers by 0.02 eV (1.2%), where the percentages are of those energies' mean size.", "method": "Plane-wave PAW DFT in our DFT code. rev-vdW-DF2 made the structures and vibrations, from starts that learned potentials proposed, and r²SCAN+rVV10, optB88-vdW and RPBE are single points on those structures. optB88-vdW is close kin to rev-vdW-DF2, so their agreement shows little. RPBE has no dispersion, so it binds large fragments too weakly, to the slab and to each other. A star marks what is adsorbed. Energies are electronic, with no zero-point energy unless they say so. PET-MAD ran with D3 dispersion. The slab is Al72Ru54, with its lowest 72 atoms held, in a cell of 1.61 nm² by 30 Å, with a dipole correction. Its k-mesh is 2×2 shifted for structures and 3×3 for energies, which are extrapolated from a Gaussian smearing of 0.2 eV. Each energy had a search for lower electronic states. rev-vdW-DF2's also tested for a magnet, and the other methods have spin only where it found one. In a bond or a structure the slab's atoms are marked (s) and the layer's (l), and z is from the slab's highest atom under the layer alone. Atoms count as bonded within 1.22 times the sum of their covalent radii plus 0.1 Å, and hollows of different stacking aren't told apart. Wavenumbers are with the slab held still, so by the reduced mass the stretch of a bond to one of its atoms is too low, by up to about half where that atom is much the lighter. The layer is held still too, so the stretch of a heavy atom's bond to one of its light atoms can be several times too low. The layer's copies are spectators, and whatever the equation names is added to them. Every structure has that same count, which stay whole on the slab but are arranged anew, and its energy is taken against the layer alone, as its own search arranged it, which needn't be the lowest way. What is added can squeeze the spectators into the rest of a small cell, which can cost more than on a wide face at this coverage. Only a metal atom that is added, bare or in a complex, may bond to spectators, and not if one of its ligands is their like. Any other bond to one counts as another species, and so as another step. Whether such a layer would form, or last at a process's temperature, isn't tested here.", "the_layer_alone_in_rev-vdW-DF2": {"copies_by_their_bonds": {"O to 1 Al (×2)": 3, "C to 1 Al; O to 1 Al (×2)": 1}}, "known_errors": ["Against 9 binding energies of H, O and small molecules on Ru, Rh and Ir, derived from measurements, the mean absolute error was 0.33 eV (29% of the mean size) in rev-vdW-DF2, 0.49 (43%) in r²SCAN+rVV10, 0.33 (29%) in optB88-vdW and 0.29 (25%) in RPBE. In rev-vdW-DF2, all of them were too strong. RPBE's error is mostly that of NH₃ and two alkanes, which it binds too weakly or not at all. In rev-vdW-DF2, 7 differences between them of over 0.2 eV (0.61 on average) were 25% off, and 100% had the right sign. So rev-vdW-DF2 missed our pass mark (0.2 eV and 25%, with differences under 50% off and 85% right in sign). Trends between faces are barely tested. No measured case had a halogen, a precursor or a large ligand, or was on Mo or a compound.", "In all 26 whole reactions that were checked against tabulated enthalpies (of metal halides, carbonyls and RuO₄), all four methods put the way from the gaseous precursor to the film too far uphill, by a mean 1.6 to 1.9 eV a molecule (47% to 57% of the mean size). Their spread doesn't show this error, and how it's shared among the steps is unknown.", "That check is of clean faces. Among spectators only two values were checked, water's binding among O on Ru and CO's barrier to burning among O on Rh (with 0.44 of a layer, against the measured 0.5), and the mean absolute error was 0.18 eV (20% of the mean size) in rev-vdW-DF2, 0.33 (37%) in r²SCAN+rVV10, 0.18 (21%) in optB88-vdW and 0.27 (30%) in RPBE. These are too few for a pass.", "A lower arrangement may exist. A fragment that is no step's reactant has seldom had such a start.", "Of 161 random states and tops on covered faces, a search twice as long from another seed found one lower by over 0.1 eV for 29 (18%), by 1.12 eV at most, and only a higher one for 25. It found one for 1 of the 2 that had none.", "In 14 random cases with no spin in the narrower cells, VASP's r²SCAN+rVV10 gave the saddles' heights over their two ends within 0.008 eV of this program's on average (1.0% of their mean size), and 0.04 eV at worst."], "search": "The learned potential PET-MAD relaxed 56 starts, and then 72 changes to the lowest. The starts brought the free molecule down onto the layer or into a hole in it, or took its poses from the clean face, so a lower form may lie behind a barrier. Another learned potential relaxed the lowest again. DFT relaxed 5 of the proposed structures.", "reaction": "AlCl3(g) → AlCl3*", "its_energy_eV": {"covered": {"rev-vdW-DF2": -2.76, "r²SCAN+rVV10": -3.16, "optB88-vdW": -2.9, "RPBE": -0.69, "range": "2.47 eV, 104% of their mean size (0.40 eV without RPBE)", "signs": "agree"}, "clean": {"rev-vdW-DF2": -2.54, "r²SCAN+rVV10": -2.66, "optB88-vdW": -2.57, "RPBE": -1.67}}, "rise_from_the_clean_face_eV": {"rev-vdW-DF2": -0.22, "r²SCAN+rVV10": -0.5, "optB88-vdW": -0.33, "RPBE": 0.99, "range": "1.49 eV, 292% of their mean size (0.28 eV without RPBE)", "signs": "differ, but only by RPBE's"}, "entrance": "PET-MAD pressed the molecule through the layer onto the slab and lifted it off in several ways, and DFT relaxed only the highest point of the lowest one or two, with the height of its centre held and springs that keep its bonds from stretching far, which can raise it. A point whose layer then moved by over 0.8 Å is passed over, so the easiest way in may be lower. It lay 6.5 Å from the slab, and at -0.27 eV against the free molecule in rev-vdW-DF2. So no clear barrier over the gas was seen, but the potential may hide one further in. The layer moved by up to 0.5 Å in that relaxation, so a point further in may lie higher.", "in_rev-vdW-DF2": {"bonded": "Al to 2 Al; Cl to 1 Al (×2); Al to a spectator's O (×2)", "bonded_on_the_clean_face": "Al to 4 Al and 1 Ru; Cl to 1 Al (×3)", "bonds_to_the_slab_Å": {"Al1–Al(s)": [3.07, 3.13], "Cl3–Al(s)": [2.38], "Cl4–Al(s)": [2.42]}, "own_bonds_Å": {"Al1–Cl2": 2.16, "Al1–Cl3": 2.42, "Al1–Cl4": 2.34}, "bader_charge_e": -0.1, "bader_charges_e": {"Al1": 2.44, "Cl2": -0.81, "Cl3": -0.86, "Cl4": -0.87}, "work_function_eV": {"the_layer_alone": 2.97, "with_it": 3.29}, "to_the_nearest_spectators_Å": ["Al1–O(l) 1.86", "Al1–O(l) 1.87", "Cl4–H(l) 2.55", "Cl3–H(l) 2.55"], "structure_Å": "Al1 0.00 0.00 2.47; Cl2 -0.15 0.18 4.61; Cl3 0.16 -2.41 2.31; Cl4 2.33 -0.03 2.26; Al(s) 0.41 1.61 -0.11; Al(s) -1.72 -0.55 -0.08; Al(s) 0.41 -2.66 -0.05; Al(s) 2.55 -0.53 -0.10; O(l) -0.07 1.69 1.71; O(l) -1.74 -0.31 1.85; H(l) 4.53 -0.27 3.52; H(l) 0.32 -4.72 3.37"}, "notes": ["Some of the clean face's values are from a cell of another width.", "AlCl3* is bound differently on the clean face (Al to 4 Al and 1 Ru; Cl to 1 Al (×3)), so the two faces' values are of unlike states."], "run_times": ["a search for a fragment's layers with the learned potential PET-MAD (266 atoms): 10,473 s on 16 vCPUs (AMD EPYC).", "anneals by molecular dynamics, and relaxations with a learned potential, and not DFT (182 atoms): 135 s on one shared H100.", "relaxations with a learned potential, and not DFT, 2 runs (182 to 186 atoms): 2 to 3 s each on one shared H100.", "rev-vdW-DF2 relaxation of a slab in our DFT code, 9 runs (182 to 186 atoms): 246 to 1,521 s each on 16 vCPUs (AMD EPYC, Intel Xeon).", "rev-vdW-DF2 single point on a slab in our DFT code, with a search for lower electronic states, 2 runs (182 atoms): 80 to 609 s each on 16 vCPUs (AMD EPYC, Intel Xeon).", "a search for a fragment's poses with the learned potential PET-MAD (130 atoms): 693 s on 16 vCPUs (AMD EPYC).", "a search for a fragment's poses among spectators with the learned potential PET-MAD (186 atoms): 2,725 s on 16 vCPUs (Intel Xeon).", "r²SCAN+rVV10 single point on a slab in our DFT code, with a search for lower electronic states, 3 runs (182 to 186 atoms): 306 to 624 s each on 16 vCPUs (AMD EPYC, Intel Xeon).", "optB88-vdW single point on a slab in our DFT code, with a search for lower electronic states, 3 runs (182 to 186 atoms): 155 to 177 s each on 16 vCPUs (AMD EPYC, Intel Xeon).", "RPBE single point on a slab in our DFT code, with a search for lower electronic states, 3 runs (182 to 186 atoms): 81 to 367 s each on 16 vCPUs (AMD EPYC, Intel Xeon).", "a run of our DFT code that needed more memory, 2 runs (186 atoms): 411 to 434 s each on 16 vCPUs (Intel Xeon).", "rev-vdW-DF2 single point on a slab in our DFT code, with a search for lower electronic states, 2 runs (186 atoms): 239 to 265 s each on 32 vCPUs (AMD EPYC).", "rev-vdW-DF2 force constants of an adsorbate by finite differences in our DFT code (186 atoms): 729 s on 16 vCPUs (AMD EPYC).", "rev-vdW-DF2 relaxation with a molecule's height held in our DFT code, with the learned potential PET-MAD choosing the steps, 2 runs (186 atoms): 321 to 493 s each on 16 vCPUs (AMD EPYC)."]}